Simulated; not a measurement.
{"formula": "Ta2CoP", "space_group": "P2_1/m", "property": "magnetic moments under pressure", "method": {"name": "r²SCAN, from cells of slightly less and more volume with the shape and atoms relaxed, at 0 K", "program": "dft", "known_error": "In our tests of r²SCAN on three strongly magnetic metals, the net moment's fall with pressure was within 12% of the measured one in two of them, but three times too small in YFe₂, and in 29 crystals whose d ln m/d ln V was 1 or more, another meta-GGA found no magnetic order in half, and typically differed by a factor of two in the rest."}, "notes": ["The values leave out spin–orbit coupling.", "The remaining notes are on the crystal's structure and ground state.", "r²SCAN puts the magnetic metals Cr, Fe and Co too low in energy beside many of their compounds, so one that has been made can seem unstable, most of all where that element is among its competing phases."], "caution": "The crystal's structure or ground state is in some doubt; see the notes after the results.", "values": {"log_moment_slope_with_log_volume": 3.49, "hydrostatic_bulk_modulus_GPa": 249}, "structure": {"cell": {"a": 4.935, "b": 3.489, "c": 7.046, "beta": 110.25}, "sites": [["Ta", "2e", 0.2248, 0.25, 0.4257], ["Ta", "2e", 0.7273, 0.25, 0.9258], ["Co", "2e", 0.1456, 0.25, 0.7921], ["P", "2e", 0.6425, 0.25, 0.2869]], "relaxed_in": "r²SCAN", "starting_structure": "a calculated one, made by putting other elements into a structure from the Materials Project or the Crystallography Open Database and relaxing it with the learned potential PET-OMat"}, "ground_state": {"method": "r²SCAN", "program": "dft", "energy_above_hull_meV_per_atom": 21, "magnetic_order": "ferromagnetic", "kind_of_order_is_decided_in_this_method": false}, "notes_on_the_results": {"notes": ["With 2% less and more volume (steps of 0.02 in ln V), and the shape and atoms relaxed, in the same magnetic order, the pressure changes by +5.19 and −4.76 GPa, which is a bulk modulus of 249 GPa. Each 1% of volume changes a by 0.29%, b by 0.31% and c by 0.36%, and the angles too.", "The integral of the spin density's size, which is 0.16 μB per atom, changes by −7.05% when squeezed and by +6.89% when stretched, so d ln m/d ln V is 3.49. The net moment changes by −0.028 and +0.026 μB per formula unit.", "The remaining notes are on the crystal's structure and ground state.", "The magnetic order is undecided, since the lowest states are too close to rank with confidence. DFT often gives a metal weak moments that the real one lacks, so this one's may not be real."]}, "run_times": {"this_property": ["r²SCAN relaxation in a fixed cell, 7 runs (8 atoms, 756 k-points, spin-polarised): from 21 s (3 steps) to 64 s (5 steps) on 16 vCPUs, summing to 4.8 min."]}}